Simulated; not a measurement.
{"formula": "LaNi3AuGa", "space_group": "P2/m", "property": "Bader charges", "method": {"name": "r²SCAN, with Bader's analysis of the density", "program": "our DFT code", "known_error": "In our tests on over 100 crystals, our DFT code's and VASP's mean charges of an element differed by 0.01 e in the median, and by about 0.3 e at most, in perchlorates, where our DFT code's match a calculation with all the electrons."}, "notes": ["A Bader charge is not an oxidation state: in a salt it's usually smaller, and in an alloy it also counts how the atoms share the space.", "Our own script averages the atoms' charges, and gives any maximum of the density on a bond between two like atoms of a non-metal or metalloid to those atoms.", "Electrons between the atoms, as in an electride, count as an atom's unless the density has a maximum there.", "The values leave out spin–orbit coupling."], "structure": {"cell": {"a": 4.984, "b": 4.09, "c": 5.324, "beta": 117.64}, "sites": [["La", "1a", 0, 0, 0], ["Ni", "1h", 0.5, 0.5, 0.5], ["Ni", "2m", 0.3093, 0, 0.6148], ["Au", "1e", 0.5, 0.5, 0], ["Ga", "1f", 0, 0.5, 0.5]], "relaxed_in": "r²SCAN", "starting_structure": "a calculated one, made by putting other elements into a structure from the Materials Project or the Crystallography Open Database and relaxing it with the learned potential PET-OMat"}, "values": {"mean_charges_e": {"La": 1.54, "Ni": -0.27, "Au": -0.91, "Ga": 0.17}, "mean_basin_volumes_Å3": {"La": 20.2, "Ni": 13.3, "Au": 22.0, "Ga": 13.9}}, "ground_state": {"method": "r²SCAN", "program": "our DFT code", "energy_above_hull_meV_per_atom": 34, "magnetic_order": "none"}, "run_times": {"this_property": ["Our DFT code, r²SCAN single point with Bader charges (6 atoms, 864 k-points): 50 s on 4 vCPUs (AMD EPYC)."]}}